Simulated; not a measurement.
{"film": "amorphous TiO₂", "guest": "Mo", "charge": "+3", "method": "Plane-wave PAW DFT in our DFT code, at Γ, in fixed periodic cells with one added atom of the guest. Many starts were proposed by a learned potential, and r²SCAN found every structure here, with a cutoff of 330 eV, coarse grids and a held total spin. Energies are single points at those structures, with a free spin and the program's search for lower electronic states, in r²SCAN, r²SCAN+rVV10 and PBEsol at 570 eV, and in HSE06 and DD-PBE0 at 510 eV. (The cutoffs are smooth, and the program's warnings quote their upper ends, 10% higher.) Another method may prefer another site, spin or path than r²SCAN's. DD-PBE0 is PBE0 with 1/ε∞ of exact exchange, here 0.18. A full shell with a wide gap was tested for a magnetic state only in r²SCAN. There is no spin–orbit coupling, and no thermal or zero-point term. A cell's highest filled and lowest empty Kohn–Sham levels are given where they lie at the guest, shifted for its images, which can put them outside the gap.", "cells": "The film is modelled by 6 periodic cells, with no surface, which were chosen from 8 for a low energy and a wide gap. First the learned potential PET-MAD-S 1.6 quenched them from the melt at a median rate of about 50 K/ps, with springs to keep hot anions from pairing. r²SCAN, in an earlier build of our DFT code, then aged each by keeping whichever of over 100 local disturbances lowered it, and r²SCAN+rVV10 relaxed it to zero stress. This record uses 3 of them.", "check_against_measurements": "This film and charge haven't been checked. In the method's main check, which it missed, singly charged ions' barriers in SiO₂ and As₂Se₃ were about a quarter too low. Six looser comparisons were from 56% too low to 31% too high, and four disputed or doubtful measurements were missed by factors of 2 to 9.", "known_errors": "Cells' barriers scatter by a median 21% of their mean. A missed chain leaves a barrier too high, and a missed site too low. Searched twice as hard from another seed, 11 barriers under 2.8 eV moved by a mean of 7% (37% at worst). Higher ones are usually too high: 11 moved by a mean of 12% (39% at worst), mostly downwards. The RPA, at r²SCAN's structures, differed from 113 full shells' barriers by a mean of 4%, and VASP's r²SCAN from 14 barriers by 1%. In cells four times as large, 9 barriers at charge +1 moved by a mean of 1.4%, and 3 other saddles weren't found again. Real films have rarer and deeper traps, and other defects, than a few small cells do.", "film_alone": {"atoms_in_a_cell": {"O": 72, "Ti": 36}, "density_g_per_cm3": 3.83, "r²SCAN_permittivity_at_Γ_as_a_median_of_three_cells": {"static": 33.0, "optical": 5.44}, "gap_at_Γ_eV": {"r²SCAN": 3.01, "r²SCAN+rVV10": 3.01, "PBEsol": 2.63, "HSE06": 4.2, "DD-PBE0": 4.3}}, "definitions": "A cell's barrier is the highest top on the lowest chain of hops found that takes the guest from its lowest site to a site at least 10 Å away, and counts from the lowest site. The search, in r²SCAN, pulled the guest from the low sites in many directions, ran elastic bands between some of them, converged the saddles that mattered, and relaxed to both sides of each. The other methods were run only at the first site and r²SCAN's one or two highest tops, so they can miss their own highest. It's that atom's own barrier, with no field and no other defect. The charge is the whole cell's, and the barrier has no correction for its images. The film's strain energy is that of its atoms as they stand, with the guest taken away, over the untouched film. Its lasting change compares the last site with the first, each emptied and relaxed. Two of the film's atoms count as bonded up to 0.33 Å over their covalent radii's sum, unless both are Si, Ge, B or P and they share two or more N, O or C neighbours. A bond is listed as broken or made only if their distance also changes by over 0.5 Å, and a metal's contacts with metals, Si or Ge aren't listed.", "this_charge's_mean_energy_over_the_stablest_at_mid-gap_eV": {"r²SCAN": 2.17, "HSE06": 2.16}, "mean_barrier_eV": {"r²SCAN": 3.29, "r²SCAN+rVV10": 3.31, "PBEsol": 2.69, "HSE06": 3.39, "DD-PBE0": 3.28}, "methods_spread_percent_of_r²SCAN's": 21, "methods_agree_on_the_cells'_order": false, "rates": {"about": "log₁₀ of the rate a second of such a move, from each method's mean barrier, with an assumed prefactor of 10¹³ a second, no field, and the film and the charge unchanged. An error of 0.2 eV is 1.5 powers of ten at 400 °C.", "100 °C": {"r²SCAN": -31.4, "r²SCAN+rVV10": -31.7, "PBEsol": -23.3, "HSE06": -32.8, "DD-PBE0": -31.3, "r²SCAN's_slowest_and_fastest_cells": [-35.0, -29.0]}, "400 °C": {"r²SCAN": -11.6, "r²SCAN+rVV10": -11.8, "PBEsol": -7.1, "HSE06": -12.4, "DD-PBE0": -11.6, "r²SCAN's_slowest_and_fastest_cells": [-13.6, -10.3]}}, "by_cell": {"cell 1": {"search": "6 paths that a learned potential proposed, 198 pulls and 14 bands met 184 sites and 26 converged saddles, in 11,004 force calls, of which the last 5,264 gained little or nothing.", "barrier_eV": {"r²SCAN": 3.22, "r²SCAN+rVV10": 3.2, "PBEsol": 2.9, "HSE06": 3.4, "DD-PBE0": 3.28}, "r²SCAN": {"lowest_site": {"film's_bonds_changed": {"broken": {"Ti–O": 2}, "made": {"Ti–O": 1}}, "neighbours_Å": "O 2.02, O 2.05, O 2.08, O 2.11, O 2.13, O 2.14, O 2.19", "guest's_Bader_charge_e": 2.14, "cell's_moment_μB": 1.0, "guest's_Hirshfeld_moment_μB": 0.85, "highest_filled_level": {"over_the_film's_valence_edge_eV": 1.84, "share_on_the_guest": 0.35}, "film's_strain_energy_eV": 4.45, "atoms_within_3.6_Å_of_the_guest_xyz": "O -0.83 0.54 -1.76; O 0.18 2.00 0.42; O 1.57 0.71 -1.16; O 0.98 0.11 1.86; O 1.55 -1.46 -0.05; O -1.24 -1.71 -0.38; O -2.02 0.71 0.46; Ti 2.60 0.12 0.49; Ti -2.48 -0.36 -1.15; Ti 0.82 0.08 -2.88; Ti 0.24 2.05 2.29; Ti 1.64 2.76 -0.85; O 0.54 -1.66 -2.93; Ti -1.74 2.46 -1.85; O -1.22 1.38 3.09; O 0.19 2.89 -2.14"}, "highest_top": {"distance_from_the_lowest_site_Å": 3.0, "film's_bonds_changed_since_then": {"broken": {"Ti–O": 5}, "made": {"Ti–O": 7}}, "neighbours_Å": "O 1.84, O 1.96, O 1.97, O 2.05, O 2.11, O 2.17, Ti 2.44", "guest's_Bader_charge_e": 2.16, "cell's_moment_μB": 1.0, "guest's_Hirshfeld_moment_μB": 0.49, "highest_filled_level": {"over_the_film's_valence_edge_eV": 1.51, "share_on_the_guest": 0.37}, "film's_strain_energy_eV": 7.11, "atoms_within_3.6_Å_of_the_guest_xyz": "O 0.28 -0.35 1.78; O -1.21 0.04 -1.55; O 1.13 -1.20 -1.06; O -1.12 1.62 0.57; O -1.67 -1.23 0.39; O 1.57 1.47 0.26; Ti -0.67 -2.03 -1.18; Ti 0.67 1.70 1.99; Ti -1.21 1.92 -1.48; O 0.51 1.82 -2.46; O -0.21 -3.25 0.06; Ti -3.04 1.22 0.90; Ti 1.41 -1.29 2.92"}, "hops": [{"top_eV": 1.63, "top_is": "the highest point of a pull or a band, as no saddle converged", "neighbours_at_the_top_Å": "O 1.85, O 1.92, O 1.95, O 2.01, O 2.06, O 2.61", "next_site_eV": 0.82, "neighbours_there_Å": "O 1.88, O 1.93, O 1.94, O 2.05, O 2.06, O 2.17, Ti 2.45", "guest_moves_Å": 2.5, "film's_largest_move_Å": 1.9, "lesser_sites_passed": 3}, {"top_eV": 3.22, "neighbours_at_the_top_Å": "O 1.84, O 1.96, O 1.97, O 2.05, O 2.11, O 2.17, Ti 2.44", "next_site_eV": 1.34, "neighbours_there_Å": "O 1.97, O 1.99, O 2.02, O 2.05, O 2.08, O 2.10", "guest_moves_Å": 2.7, "film's_largest_move_Å": 2.4, "lesser_sites_passed": 3}, {"top_eV": 2.23, "neighbours_at_the_top_Å": "O 1.88, O 1.90, O 1.98, O 2.20, O 2.29, O 2.45", "next_site_eV": 0.83, "neighbours_there_Å": "O 1.88, O 1.91, O 1.93, O 2.05, O 2.12", "guest_moves_Å": 2.0, "film's_largest_move_Å": 0.9, "lesser_sites_passed": 6}, {"top_eV": 1.87, "neighbours_at_the_top_Å": "O 1.98, O 1.98, O 2.05, O 2.15, O 2.23, Ti 2.49, O 2.60", "next_site_eV": 0.44, "neighbours_there_Å": "O 2.00, O 2.02, O 2.04, O 2.05, O 2.16, O 2.22", "guest_moves_Å": 3.3, "film's_largest_move_Å": 1.3, "lesser_sites_passed": 7}, {"top_eV": 2.46, "neighbours_at_the_top_Å": "O 1.81, O 1.87, O 2.02, O 2.17, O 2.26, Ti 2.45, O 2.66", "next_site_eV": 0.75, "neighbours_there_Å": "O 1.84, O 1.90, O 1.94, O 2.04, O 2.19, O 2.46", "guest_moves_Å": 2.1, "film's_largest_move_Å": 2.5, "lesser_sites_passed": 1}, {"top_eV": 2.77, "neighbours_at_the_top_Å": "O 1.78, O 1.96, O 2.00, O 2.09, O 2.39", "next_site_eV": 2.23, "neighbours_there_Å": "O 1.81, O 1.92, O 1.96, O 2.15, O 2.24", "guest_moves_Å": 2.5, "film's_largest_move_Å": 1.6, "lesser_sites_passed": 2}], "film's_bonds_changed_at_the_end": {"broken": {"Ti–O": 5}, "made": {"Ti–O": 6}}, "lasting_change_in_the_film_eV": 1.86}}, "cell 2": {"search": "9 paths that a learned potential proposed, 208 pulls and 14 bands met 184 sites and 28 converged saddles, in 10,949 force calls, of which the last 5,164 gained little or nothing.", "barrier_eV": {"r²SCAN": 3.55, "r²SCAN+rVV10": 3.58, "PBEsol": 2.66, "HSE06": 3.51, "DD-PBE0": 3.45}, "r²SCAN": {"lowest_site": {"film's_bonds_changed": "none", "neighbours_Å": "O 2.03, O 2.08, O 2.10, O 2.11, O 2.15, O 2.24", "guest's_Bader_charge_e": 2.05, "cell's_moment_μB": 3.0, "guest's_Hirshfeld_moment_μB": 2.25, "highest_filled_level": {"over_the_film's_valence_edge_eV": 1.67, "share_on_the_guest": 0.63}, "film's_strain_energy_eV": 3.52, "atoms_within_3.6_Å_of_the_guest_xyz": "O -0.55 -0.71 -1.82; O 1.00 -1.81 0.21; O 0.39 0.80 1.90; O 1.63 0.27 -1.31; O -0.26 2.10 -0.36; O -1.66 -0.78 1.29; O 2.82 0.08 0.76; Ti -0.22 2.75 1.37; Ti 2.77 -1.25 -0.61; Ti 0.99 -0.57 -2.93; O -1.43 -2.86 -0.65; Ti -1.63 0.28 2.82; O -1.95 1.98 1.88; Ti 2.21 0.47 2.51; Ti -0.53 2.48 -2.25; O -2.03 1.36 -2.37; Ti 0.27 -3.47 0.25"}, "highest_top": {"distance_from_the_lowest_site_Å": 3.4, "film's_bonds_changed_since_then": {"broken": {"Ti–O": 6}, "made": {"Ti–O": 4}}, "neighbours_Å": "O 1.90, O 1.92, O 1.94, O 2.04, O 2.13, O 2.26", "guest's_Bader_charge_e": 2.29, "cell's_moment_μB": 3.0, "guest's_Hirshfeld_moment_μB": 1.2, "film's_strain_energy_eV": 9.33, "atoms_within_3.6_Å_of_the_guest_xyz": "O -1.40 0.13 -1.28; O 0.09 1.15 1.54; O 1.55 -0.61 -1.00; O 0.74 -1.30 1.38; O 0.55 1.88 -0.83; O -0.77 -2.11 -0.26; Ti 1.16 -2.45 -0.34; Ti -0.78 1.66 -2.24; Ti 1.31 -0.21 2.76; Ti -0.03 3.00 0.71; Ti -2.19 -1.78 -1.58; Ti 3.27 -0.13 -0.13; O -3.13 -1.36 0.20; O -1.63 3.04 -0.20; O 2.89 0.43 1.86"}, "hops": [{"top_eV": 2.3, "neighbours_at_the_top_Å": "O 1.95, O 2.01, O 2.03, O 2.21, O 2.49, O 2.73", "next_site_eV": 1.05, "neighbours_there_Å": "O 2.05, O 2.08, O 2.09, O 2.09, O 2.16, O 2.19", "guest_moves_Å": 2.4, "film's_largest_move_Å": 0.5, "lesser_sites_passed": 1}, {"top_eV": 3.55, "neighbours_at_the_top_Å": "O 1.90, O 1.92, O 1.94, O 2.04, O 2.13, O 2.26", "next_site_eV": 0.62, "neighbours_there_Å": "O 2.01, O 2.03, O 2.06, O 2.11, O 2.29, O 2.29", "guest_moves_Å": 4.1, "film's_largest_move_Å": 2.5, "lesser_sites_passed": 11}, {"top_eV": 3.3, "neighbours_at_the_top_Å": "O 1.98, O 1.98, O 1.98, O 2.08, O 2.50", "next_site_eV": 1.76, "neighbours_there_Å": "O 2.02, O 2.07, O 2.09, O 2.16, O 2.20, O 2.20", "guest_moves_Å": 2.7, "film's_largest_move_Å": 2.4, "lesser_sites_passed": 4}, {"top_eV": 3.0, "neighbours_at_the_top_Å": "O 2.04, O 2.07, O 2.08, O 2.12, O 2.15", "next_site_eV": 2.04, "neighbours_there_Å": "O 2.04, O 2.07, O 2.08, O 2.11, O 2.13, O 2.39", "guest_moves_Å": 1.8, "film's_largest_move_Å": 0.9, "lesser_sites_passed": 1}, {"top_eV": 2.97, "neighbours_at_the_top_Å": "O 1.98, O 2.02, O 2.03, O 2.05, O 2.70, O 2.77", "next_site_eV": 0.44, "neighbours_there_Å": "O 2.00, O 2.02, O 2.06, O 2.17, O 2.27, O 2.27", "guest_moves_Å": 2.8, "film's_largest_move_Å": 0.9, "lesser_sites_passed": 2}, {"top_eV": 2.18, "neighbours_at_the_top_Å": "O 1.98, O 1.98, O 2.02, O 2.13, O 2.13, O 2.48, O 2.63", "next_site_eV": 2.17, "neighbours_there_Å": "O 1.96, O 1.99, O 2.02, O 2.03, O 2.10", "guest_moves_Å": 2.2, "film's_largest_move_Å": 0.7, "lesser_sites_passed": 2}], "film's_bonds_changed_at_the_end": {"broken": {"Ti–O": 2}}, "lasting_change_in_the_film_eV": 0.0}}, "cell 3": {"search": "19 paths that a learned potential proposed, 1137 pulls and 40 bands met 638 sites and 109 converged saddles, in 49,515 force calls, of which the last 9,955 gained little or nothing. It had gone on from a lower site that was found after it first ended.", "barrier_eV": {"r²SCAN": 3.11, "r²SCAN+rVV10": 3.13, "PBEsol": 2.51, "HSE06": 3.26, "DD-PBE0": 3.11}, "r²SCAN": {"lowest_site": {"film's_bonds_changed": {"broken": {"Ti–O": 50}, "made": {"Ti–O": 49}}, "neighbours_Å": "O 1.83, O 1.90, O 2.03, O 2.09, O 2.12, O 2.27", "guest's_Bader_charge_e": 2.4, "cell's_moment_μB": 1.0, "guest's_Hirshfeld_moment_μB": 1.36, "film's_strain_energy_eV": 6.85, "atoms_within_3.6_Å_of_the_guest_xyz": "O 0.12 -1.54 -0.98; O 1.42 -0.39 1.21; O -1.24 1.57 0.34; O -0.97 -1.44 1.16; O 1.03 1.64 -0.87; O -1.09 0.59 -1.90; Ti -0.76 2.54 -1.36; O -0.89 0.41 2.93; O 2.74 -1.37 -1.09; Ti 2.47 -2.03 0.94; O -2.43 -1.67 -1.59; Ti -0.91 -2.87 -1.75; O -3.17 -0.05 1.48; Ti -2.60 1.77 1.64; Ti -2.13 -1.11 2.65"}, "highest_top": {"distance_from_the_lowest_site_Å": 5.1, "film's_bonds_changed_since_then": {"broken": {"Ti–O": 6}, "made": {"Ti–O": 10}}, "neighbours_Å": "O 1.85, O 1.93, O 2.03, O 2.05, O 2.14, O 2.41, Ti 2.46", "guest's_Bader_charge_e": 2.09, "cell's_moment_μB": 1.0, "guest's_Hirshfeld_moment_μB": 0.65, "highest_filled_level": {"over_the_film's_valence_edge_eV": 1.72, "share_on_the_guest": 0.48}, "lowest_empty_level": {"over_the_film's_valence_edge_eV": 2.32, "share_on_the_guest": 0.46}, "film's_strain_energy_eV": 5.92, "atoms_within_3.6_Å_of_the_guest_xyz": "O 0.18 -1.25 1.35; O -1.36 -0.82 -1.10; O 1.71 0.65 0.87; O 1.42 -0.76 -1.28; O -1.00 0.90 1.67; O -1.47 1.85 -0.49; Ti -2.43 0.02 0.35; Ti 0.88 0.86 2.50; Ti 2.73 0.54 -0.80; O 2.05 2.31 -0.81; O 0.75 2.77 1.53; Ti -1.00 2.92 1.16; O 2.26 -2.36 0.56; O -2.61 -1.36 1.69; O 0.06 -3.12 -1.38; Ti 1.71 -2.64 -1.38; Ti 1.51 -2.22 2.27; Ti -1.72 -2.60 -1.79"}, "hops": [{"top_eV": 1.21, "neighbours_at_the_top_Å": "O 1.91, O 1.95, O 2.05, O 2.10, O 2.13, O 2.17", "next_site_eV": 0.0, "neighbours_there_Å": "O 1.92, O 2.09, O 2.10, O 2.18, O 2.18, O 2.23, O 2.39, Ti 2.58", "guest_moves_Å": 1.2, "film's_largest_move_Å": 1.5}, {"top_eV": 2.7, "top_is": "the highest point of a pull or a band, as no saddle converged", "neighbours_at_the_top_Å": "O 1.92, O 1.93, O 2.01, O 2.10, O 2.15, O 2.40, O 2.68", "next_site_eV": 0.7, "neighbours_there_Å": "O 1.98, O 2.00, O 2.00, O 2.02, O 2.04, O 2.10", "guest_moves_Å": 3.2, "film's_largest_move_Å": 2.0, "lesser_sites_passed": 4}, {"top_eV": 3.11, "neighbours_at_the_top_Å": "O 1.85, O 1.93, O 2.03, O 2.05, O 2.14, O 2.41, Ti 2.46", "next_site_eV": 1.81, "neighbours_there_Å": "O 1.85, O 1.93, O 2.16, O 2.16, O 2.18, O 2.37", "guest_moves_Å": 2.6, "film's_largest_move_Å": 0.8, "lesser_sites_passed": 3}, {"top_eV": 2.61, "neighbours_at_the_top_Å": "O 1.98, O 1.99, O 2.04, O 2.14, O 2.20, O 2.36", "next_site_eV": 1.85, "neighbours_there_Å": "O 1.91, O 1.99, O 1.99, O 2.17, O 2.17, O 2.22", "guest_moves_Å": 2.2, "film's_largest_move_Å": 0.7, "lesser_sites_passed": 2}, {"top_eV": 2.92, "top_is": "the highest point of a pull or a band, as no saddle converged", "neighbours_at_the_top_Å": "O 1.89, O 1.92, O 1.96, O 2.29, O 2.58", "next_site_eV": 0.66, "neighbours_there_Å": "O 1.90, O 1.95, O 1.98, O 2.08, O 2.12, O 2.54", "guest_moves_Å": 3.8, "film's_largest_move_Å": 2.6, "lesser_sites_passed": 5}, {"top_eV": 2.02, "neighbours_at_the_top_Å": "O 1.86, O 1.90, O 1.98, O 2.03", "next_site_eV": 0.96, "neighbours_there_Å": "O 1.89, O 1.92, O 1.97, O 2.02, O 2.02", "guest_moves_Å": 2.7, "film's_largest_move_Å": 0.7, "lesser_sites_passed": 2}], "film's_bonds_changed_at_the_end": {"broken": {"Ti–O": 11}, "made": {"Ti–O": 13}}, "lasting_change_in_the_film_eV": -0.95}}}, "doubts": ["Some of these results are doubtful; see the notes after them."], "notes_on_the_results": {"doubts": ["In cell 1 the guest leaves the film damaged, so a lower way probably exists, which may be a collective one.", "At the highest top in cell 2, in r²SCAN, r²SCAN+rVV10, PBEsol and DD-PBE0, an electron lies in the film, away from the guest.", "At the highest top in cell 2, in HSE06, much of the spin lies in the film, away from the guest.", "At the highest top in cell 2, the state in PBEsol has a moment of about 1 μB, but the structure was found with 3.", "At the highest top in cell 2, the program questions the state or energy in PBEsol (changed_orbitals).", "In the single step over the highest top in cell 2, one of the film's atoms moves 1.5 Å, and the guest only 0.2 Å. That may be what frees the guest, or a lower chain may avoid it.", "At the lowest site in cell 3, in r²SCAN, r²SCAN+rVV10, PBEsol, HSE06 and DD-PBE0, an electron lies in the film, away from the guest."]}, "run_times": ["further relaxations at one charge, in r²SCAN at the searches' cutoff, in our DFT code, 3 runs (109 atoms): 137 to 165 s each on one H200.", "a stretch of the search for hops, in r²SCAN at the searches' cutoff, in our DFT code, 6 runs (109 atoms): 731 to 2,630 s each on one H200.", "searches for saddles and their ends with a learned potential, and not DFT, 8 runs (109 atoms): 402 to 942 s each on one shared H100.", "saddles from proposed paths, in r²SCAN at the searches' cutoff, in our DFT code, 3 runs (109 atoms): 423 to 818 s each on one H200.", "bands that could complete a lower chain, in r²SCAN at the searches' cutoff, in our DFT code, 5 runs (109 atoms): 98 to 202 s each on one H100.", "single points in r²SCAN, with the search for lower states, in our DFT code, 12 runs (108 to 109 atoms): 77 to 1,078 s each on 8 vCPUs (AMD EPYC, AMD EPYC 9755, Intel Xeon).", "single points in r²SCAN, then r²SCAN+rVV10, then PBEsol, with the search for lower states, in our DFT code, 7 runs (109 atoms): 166 to 527 s each on 8 vCPUs (AMD EPYC, AMD EPYC 9755).", "single points in HSE06, then DD-PBE0, with the search for lower states, in our DFT code, 4 runs (109 atoms): 23 to 53 s each on one H200.", "relaxations of the film with the guest taken out, in r²SCAN at the searches' cutoff, in our DFT code, 4 runs (108 atoms): 145 to 446 s each on 4 vCPUs (AMD EPYC, AMD EPYC 9755).", "a stretch of the search for hops, in r²SCAN at the searches' cutoff, in our DFT code, 4 runs (109 atoms): 811 to 3,660 s each on one H100.", "saddles from proposed paths, in r²SCAN at the searches' cutoff, in our DFT code (109 atoms): 139 s on one H100.", "single points in HSE06, then DD-PBE0, with the search for lower states, in our DFT code, 3 runs (109 atoms): 33 to 40 s each on one H100."]}